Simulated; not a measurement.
{"formula": "Rb3PO4", "space_group": "Pnma", "property": "spin–orbit splittings at the band edges", "method": {"name": "r²SCAN with spin–orbit coupling", "program": "dft", "known_error": "In our tests on 11 semiconductors with no atom heavier than tellurium, r²SCAN's split-off energies were typically 5% under the measured ones (in Carrier and Wei, arXiv:cond-mat/0403409), while its gaps are usually too narrow, and its spin splittings have had only one test against measurement (Sakano et al., arXiv:1205.3005)."}, "notes": ["The bands, and so the gap, were made self-consistent with spin–orbit coupling, with no atom moved.", "The crystal has an inversion, which with time reversal keeps every level twofold, so no band's spins are split.", "Coordinates of k are in the reciprocal axes of the conventional cell.", "The remaining notes are on the crystal's structure and ground state.", "The gap in r²SCAN is typically 20 to 30% too narrow, by our tests."], "values": {"r²SCAN_gap_without_the_coupling_eV": 4.42, "r²SCAN_gap_with_the_coupling_eV": 4.42, "valence_top_at": "near k = (0, 0, 0.17)", "conduction_bottom_at": "Γ", "valence_spin_splitting_meV": 0, "valence_spin_splitting_coefficient_α_eV_Å": 0, "conduction_spin_splitting_meV": 0, "conduction_spin_splitting_coefficient_α_eV_Å": 0}, "structure": {"cell": {"a": 11.674, "b": 8.439, "c": 6.188}, "sites": [["Rb", "4c", 0.0716, 0.25, 0.1369], ["Rb", "8d", 0.1438, 0.0076, 0.6913], ["P", "4c", 0.3856, 0.25, 0.7805], ["O", "4c", 0.2722, 0.25, 0.9119], ["O", "4c", 0.4875, 0.25, 0.9427], ["O", "8d", 0.1084, 0.5988, 0.1385]], "relaxed_in": "r²SCAN", "starting_structure": "a calculated one from the Materials Project"}, "ground_state": {"method": "r²SCAN", "program": "dft", "energy_above_hull_meV_per_atom": 0, "magnetic_order": "none"}, "notes_on_the_results": {"notes": ["Without the coupling, neither edge is a threefold level that lies clear of the other bands, so no split-off energy is given."]}, "run_times": {"this_property": ["r²SCAN+SOC single point with band energies (32 atoms, 16 k-points, with a search for the band edges over many further k-points): 28 s on 16 vCPUs (AMD EPYC)."]}}